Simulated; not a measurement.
{"layers_of": "O", "formula": "O", "series": "Only the coverage changes.", "face": "C49-TiSi₂(021)", "about": "Part of a network of reactions for the thermal atomic layer deposition of TiSi2 on itself. The slab was cut from the crystal at rev-vdW-DF2's lattice (a = 3.537, b = 13.585, c = 3.572 Å), and is 8.6 Å thick, with its lowest 56% of atoms held and Si outermost. In rev-vdW-DF2 it had the lowest surface energy, by only 0.1%, of 34 endings of 9 low-index faces that aren't polar, each in its smallest cell, at chemical potentials midway between those of the film's equilibria with its two neighbouring solids. In rev-vdW-DF2's tests of this slab with Cl, CO and an adatom, a finer k-mesh than the energies' moved an energy of adsorption by up to 0.010 eV (0.7%), a wider cell (where the site was the same) by 0.01 eV (0.8%), and more held layers by 0.04 eV (3.3%), where the percentages are of those energies' mean size. By rev-vdW-DF2's static energies this ending would take up more Si even at the film's Si-poor limit, so a lone fragment here binds to a face that would probably be partly covered. The solid TiSi2 of a cycle's reactions is the usual form, against which this one's static energy is -0.015 eV an atom in rev-vdW-DF2. The film is taken to be this form of the crystal, though it may grow in another, or be amorphous.", "method": "Plane-wave PAW DFT in our DFT code. rev-vdW-DF2 made the structures and vibrations, from starts that learned potentials proposed, and r²SCAN+rVV10, optB88-vdW and RPBE are single points on those structures. optB88-vdW is close kin to rev-vdW-DF2, so their agreement shows little. RPBE has no dispersion, so it binds large fragments too weakly, to the slab and to each other. A star marks what is adsorbed. Energies are electronic, with no zero-point energy unless they say so. PET-MAD ran with D3 dispersion. The slab is Ti30Si60, with its lowest 50 atoms held, in a cell of 1.36 nm² by 25 Å, with a dipole correction. Its k-mesh is 2×2 shifted for structures and 3×3 for energies, which are extrapolated from a Gaussian smearing of 0.2 eV. Each energy had a search for lower electronic states. rev-vdW-DF2's also tested for a magnet, and the other methods have spin only where it found one. Each layer is the lowest that was found with every copy whole and touching the slab, and with no atom of the slab over about 1.8 Å from its site. It has to repeat with the cell, so an order that doesn't fit is missed. Copies may not come within bonding distance, of about 1.25 single bonds, except by metal, Si or B atoms, or as bare P. Nothing here tests a layer against breaking up, or against a compound of the film.", "known_errors": ["Against 9 binding energies of H, O and small molecules on Ru, Rh and Ir, derived from measurements, the mean absolute error was 0.33 eV (29% of the mean size) in rev-vdW-DF2, 0.49 (43%) in r²SCAN+rVV10, 0.33 (29%) in optB88-vdW and 0.29 (25%) in RPBE. In rev-vdW-DF2, all of them were too strong. RPBE's error is mostly that of NH₃ and two alkanes, which it binds too weakly or not at all. In rev-vdW-DF2, 7 differences between them of over 0.2 eV (0.61 on average) were 25% off, and 100% had the right sign. So rev-vdW-DF2 missed our pass mark (0.2 eV and 25%, with differences under 50% off and 85% right in sign). Trends between faces are barely tested. No measured case had a halogen, a precursor or a large ligand, or was on Mo or a compound.", "Against the 7 densest layers seen in vacuum on Ru and Rh, the mean absolute error was 0.10 of a layer (17% of the mean size) in rev-vdW-DF2, 0.14 (23%) in r²SCAN+rVV10, 0.10 (17%) in optB88-vdW and 0.08 (14%) in RPBE. Ours end where one more molecule binds by under 30 kT, partly at assumed temperatures, and Cl's and Br's were 56% and 31% too dense in rev-vdW-DF2, though slow sticking may limit the measured ones. Against 2 measured falls of binding with coverage on Ru, the mean absolute error was 0.18 eV (41% of the mean size) in rev-vdW-DF2, 0.15 (34%) in r²SCAN+rVV10, 0.18 (40%) in optB88-vdW and 0.07 (16%) in RPBE. So rev-vdW-DF2 met our pass mark (20% in the layers, and 0.2 eV and 50% in the falls). No measured case was of a large ligand, or on Mo or a compound.", "For 42 random fragments and faces, a search twice as long from another seed differed by 0.010 eV a copy on average over 216 counts (4% of their mean change with coverage), and 0.24 at worst, where no atom of the slab had moved by over 0.8 Å. Where one had, it was 0.037 eV a copy on average over 69 counts (11% of their mean change with coverage), and 0.23 at worst.", "In 54 random cases with no spin in the narrower cells, VASP's r²SCAN+rVV10 gave the changes in a copy's mean energy with coverage within 0.011 eV of this program's on average (2.4% of their mean size), and 0.05 eV at worst."], "search": "At each count the learned potential PET-MAD began 64 to 112 relaxations, of ordered and random arrangements and of changes to the lowest. Another learned potential also ranked the lowest, with short anneals. DFT relaxed up to 4 of each count, and a lower one may exist.", "reaction": "½ O2(g) → O*", "how_to_read": "A further copy's energy is the mean for those added since the row before. Structures have z from the clean slab's highest atom. Only the last listed copy vibrates, with everything else still, and it needn't be a typical one.", "clean_face_in_rev-vdW-DF2": {"sides_Å": [[11.71, 0.0], [-1.65, 11.59]], "repeats_of_its_smallest_cell": 5, "work_function_eV": 4.95, "highest_atoms_Å": "Si 8.72 1.95 -2.32; Si 6.04 4.27 -2.32; Si 9.74 11.22 -2.32; Si 0.70 8.90 -2.32; Si 3.37 6.58 -2.32; Si 4.95 11.10 -1.83; Si 3.93 1.83 -1.83; Si 7.62 8.78 -1.83; Si 10.29 6.46 -1.83; Si 1.26 4.14 -1.83; Ti 3.24 9.13 -1.30; Ti 0.57 11.44 -1.30; Ti 5.91 6.81 -1.30; Ti 8.58 4.49 -1.31; Ti 11.25 2.17 -1.31; Ti 6.46 2.05 -1.03; Ti 3.79 4.37 -1.03; Ti 7.48 11.32 -1.03; Ti 10.16 9.00 -1.03; Ti 1.12 6.68 -1.03; Si 4.80 0.13 -0.28; Si 2.12 2.45 -0.28; Si 5.81 9.41 -0.28; Si 8.49 7.08 -0.28; Si -0.55 4.76 -0.28; Si 0.87 9.10 0.00; Si 9.91 11.42 0.00; Si 3.55 6.78 0.00; Si 6.22 4.46 0.00; Si 8.89 2.14 0.00"}, "layers": [{"copies": 1, "per_nm²": 0.7, "each_further_copy_eV": {"rev-vdW-DF2": -3.75, "r²SCAN+rVV10": -3.77, "optB88-vdW": -3.84, "RPBE": -3.24, "range": "0.60 eV, 16% of their mean size (0.09 eV without RPBE)", "signs": "agree"}, "in_rev-vdW-DF2": {"copies_by_their_bonds": {"O to 1 Si and 2 Ti": 1}, "bonds_to_the_slab_Å": {"O–Si": "1.70", "O–Ti": "2.11"}, "mean_bader_charge_e": -1.43, "work_function_eV": 4.98, "largest_move_of_a_slab_atom_Å": 0.31, "the_last_copy's_wavenumbers_cm-1": "295 336 592", "structure_Å": "O -0.04 8.06 0.36"}}, {"copies": 3, "per_nm²": 2.2, "each_further_copy_eV": {"rev-vdW-DF2": -3.73, "r²SCAN+rVV10": -3.82, "optB88-vdW": -3.8, "RPBE": -3.31, "range": "0.51 eV, 14% of their mean size (0.09 eV without RPBE)", "signs": "agree"}, "mean_of_all_copies_eV": {"rev-vdW-DF2": -3.74, "r²SCAN+rVV10": -3.8, "optB88-vdW": -3.81, "RPBE": -3.29}, "in_rev-vdW-DF2": {"copies_by_their_bonds": {"O to 1 Si and 1 Ti": 2, "O to 1 Si and 2 Ti": 1}, "bonds_to_the_slab_Å": {"O–Si": "1.66 to 1.70", "O–Ti": "1.90 to 2.10"}, "to_the_nearest_other_copy_Å": "5.54 to 5.55", "mean_bader_charge_e": -1.38, "work_function_eV": 5.13, "largest_move_of_a_slab_atom_Å": 0.33, "the_last_copy_is_bonded": "O to 1 Si and 2 Ti", "the_last_copy's_wavenumbers_cm-1": "301 342 587", "structure_Å": "O 9.28 7.97 0.58; O 5.56 1.04 0.58; O 2.65 5.75 0.36"}}, {"copies": 5, "per_nm²": 3.7, "each_further_copy_eV": {"rev-vdW-DF2": -3.68, "r²SCAN+rVV10": -3.77, "optB88-vdW": -3.75, "RPBE": -3.29, "range": "0.48 eV, 13% of their mean size (0.09 eV without RPBE)", "signs": "agree"}, "mean_of_all_copies_eV": {"rev-vdW-DF2": -3.71, "r²SCAN+rVV10": -3.79, "optB88-vdW": -3.79, "RPBE": -3.29}, "in_rev-vdW-DF2": {"copies_by_their_bonds": {"O to 1 Si and 1 Ti": 5}, "bonds_to_the_slab_Å": {"O–Si": "1.66", "O–Ti": "1.90"}, "to_the_nearest_other_copy_Å": "3.53 to 3.54", "mean_bader_charge_e": -1.36, "work_function_eV": 5.28, "largest_move_of_a_slab_atom_Å": 0.24, "the_last_copy's_wavenumbers_cm-1": "214 450 633", "structure_Å": "O 2.91 3.34 0.56; O 5.57 1.03 0.56; O 0.23 5.66 0.56; O 9.27 7.98 0.56; O 6.60 10.30 0.56"}}, {"copies": 8, "per_nm²": 5.9, "each_further_copy_eV": {"rev-vdW-DF2": -3.64, "r²SCAN+rVV10": -3.8, "optB88-vdW": -3.73, "RPBE": -3.13, "range": "0.67 eV, 19% of their mean size (0.16 eV without RPBE)", "signs": "agree"}, "mean_of_all_copies_eV": {"rev-vdW-DF2": -3.69, "r²SCAN+rVV10": -3.79, "optB88-vdW": -3.77, "RPBE": -3.23}, "in_rev-vdW-DF2": {"copies_by_their_bonds": {"O to 1 Si and 1 Ti": 4, "O to 1 Si and 2 Ti": 2, "O to 2 Si and 1 Ti": 2}, "bonds_to_the_slab_Å": {"O–Si": "1.62 to 1.78", "O–Ti": "1.90 to 2.40"}, "to_the_nearest_other_copy_Å": "2.65 to 3.53", "mean_bader_charge_e": -1.45, "work_function_eV": 5.39, "largest_move_of_a_slab_atom_Å": 0.66, "the_last_copy_is_bonded": "O to 1 Si and 1 Ti", "the_last_copy's_wavenumbers_cm-1": "211 446 655", "structure_Å": "O 5.45 1.05 0.61; O 5.34 3.78 0.51; O 7.84 5.40 0.73; O 9.24 7.92 0.51; O 0.21 5.53 0.59; O 5.40 6.50 0.67; O 2.89 5.72 0.40; O 6.65 10.32 0.56"}}, {"copies": 10, "per_nm²": 7.4, "each_further_copy_eV": {"rev-vdW-DF2": -3.43, "r²SCAN+rVV10": -3.52, "optB88-vdW": -3.54, "RPBE": -2.95, "range": "0.59 eV, 18% of their mean size (0.11 eV without RPBE)", "signs": "agree"}, "mean_of_all_copies_eV": {"rev-vdW-DF2": -3.64, "r²SCAN+rVV10": -3.74, "optB88-vdW": -3.72, "RPBE": -3.17}, "in_rev-vdW-DF2": {"copies_by_their_bonds": {"O to 1 Si and 1 Ti": 5, "O to 2 Si and 1 Ti": 4, "O to 1 Si and 2 Ti": 1}, "bonds_to_the_slab_Å": {"O–Si": "1.62 to 1.83", "O–Ti": "1.91 to 2.42"}, "to_the_nearest_other_copy_Å": "2.61 to 3.46", "mean_bader_charge_e": -1.48, "work_function_eV": 5.36, "largest_move_of_a_slab_atom_Å": 0.72, "the_last_copy_is_bonded": "O to 2 Si and 1 Ti", "the_last_copy's_wavenumbers_cm-1": "253 423 538", "structure_Å": "O 0.21 5.58 0.58; O 9.26 7.96 0.52; O 2.84 5.94 0.50; O 8.03 5.38 0.65; O 4.24 8.51 0.76; O 2.72 3.19 0.53; O 5.50 1.14 0.57; O 6.58 10.25 0.53; O 5.51 6.09 0.66; O 11.72 12.18 0.58"}}, {"copies": 13, "per_nm²": 9.6, "mean_of_all_copies_eV": {"rev-vdW-DF2": -3.63, "r²SCAN+rVV10": -3.73, "optB88-vdW": -3.72, "RPBE": -3.13}, "in_rev-vdW-DF2": {"copies_by_their_bonds": {"O to 1 Si and 2 Ti": 5, "O to 1 Si and 1 Ti": 3, "O to 2 Si and 1 Ti": 3, "O to 2 Si and 2 Ti": 1, "O to 2 Si": 1}, "bonds_to_the_slab_Å": {"O–Si": "1.62 to 1.80", "O–Ti": "1.85 to 2.38"}, "to_the_nearest_other_copy_Å": "2.51 to 2.85", "mean_bader_charge_e": -1.49, "work_function_eV": 5.09, "largest_move_of_a_slab_atom_Å": 1.54, "the_last_copy_is_bonded": "O to 1 Si and 2 Ti", "the_last_copy's_wavenumbers_cm-1": "267 451 664", "structure_Å": "O 0.92 1.11 0.01; O 5.32 3.84 0.51; O 0.12 5.43 0.53; O 5.43 0.99 0.52; O 5.41 6.60 0.76; O 10.57 2.87 0.61; O 2.28 10.37 1.61; O 7.93 3.03 0.12; O 11.07 10.20 0.22; O 7.79 5.54 0.67; O 9.31 7.78 0.77; O 2.89 5.77 0.41; O 0.90 7.97 0.98"}}, {"copies": 15, "per_nm²": 11.1, "mean_of_all_copies_eV": {"rev-vdW-DF2": -3.62, "r²SCAN+rVV10": -3.75, "optB88-vdW": -3.72, "RPBE": -3.16}, "in_rev-vdW-DF2": {"copies_by_their_bonds": {"O to 1 Si and 1 Ti": 6, "O to 1 Si and 2 Ti": 3, "O to 2 Si and 1 Ti": 3, "O to 2 Si and 2 Ti": 2, "O to 2 Si": 1}, "bonds_to_the_slab_Å": {"O–Si": "1.60 to 1.78", "O–Ti": "1.83 to 2.45"}, "to_the_nearest_other_copy_Å": "2.65 to 2.88", "mean_bader_charge_e": -1.49, "work_function_eV": 5.25, "largest_move_of_a_slab_atom_Å": 1.63, "the_last_copy_is_bonded": "O to 1 Si and 1 Ti", "the_last_copy's_wavenumbers_cm-1": "237 534 661", "structure_Å": "O 1.12 1.28 0.10; O 5.38 3.82 0.51; O 0.12 5.67 0.59; O 5.56 1.00 0.52; O 5.43 6.58 0.74; O 10.37 3.48 1.72; O 1.54 11.10 0.60; O 10.20 1.06 0.41; O 7.96 2.76 0.44; O 10.03 10.60 1.34; O 7.87 5.44 0.57; O 9.23 7.79 0.72; O 6.71 10.44 0.49; O 2.87 5.78 0.41; O 0.54 8.64 1.24"}}, {"copies": 18, "per_nm²": 13.3, "mean_of_all_copies_eV": {"rev-vdW-DF2": -3.65, "r²SCAN+rVV10": -3.8, "optB88-vdW": -3.76, "RPBE": -3.18}, "in_rev-vdW-DF2": {"copies_by_their_bonds": {"O to 1 Si and 1 Ti": 7, "O to 2 Si": 4, "O to 2 Si and 1 Ti": 4, "O to 2 Si and 2 Ti": 2, "O to 1 Si and 2 Ti": 1}, "bonds_to_the_slab_Å": {"O–Si": "1.57 to 1.85", "O–Ti": "1.91 to 2.44"}, "to_the_nearest_other_copy_Å": "2.33 to 2.85", "copies_under_a_slab_atom": 1, "mean_bader_charge_e": -1.52, "work_function_eV": 5.53, "largest_move_of_a_slab_atom_Å": 1.52, "the_last_copy_is_bonded": "O to 2 Si and 2 Ti", "the_last_copy's_wavenumbers_cm-1": "282 390 610", "structure_Å": "O 8.55 1.09 0.67; O 9.40 7.93 0.75; O 0.85 1.18 1.25; O 6.84 8.44 1.32; O 5.90 10.41 -0.30; O 1.48 8.27 0.55; O 10.55 3.12 0.67; O 1.99 10.84 1.55; O 7.49 6.14 -0.11; O 7.66 6.03 2.21; O 4.15 8.66 0.53; O 7.93 3.72 0.72; O 0.13 5.62 0.51; O 2.83 3.15 0.59; O 5.36 1.26 0.63; O 2.94 5.99 0.57; O 5.41 4.64 0.96; O -0.49 10.28 0.38"}}, {"copies": 20, "per_nm²": 14.7, "mean_of_all_copies_eV": {"rev-vdW-DF2": -3.7, "r²SCAN+rVV10": -3.86, "optB88-vdW": -3.8, "RPBE": -3.22}, "in_rev-vdW-DF2": {"copies_by_their_bonds": {"O to 1 Si and 1 Ti": 6, "O to 2 Si": 5, "O to 2 Si and 1 Ti": 5, "O to 1 Si and 2 Ti": 3, "O to 2 Si and 2 Ti": 1}, "bonds_to_the_slab_Å": {"O–Si": "1.57 to 1.85", "O–Ti": "1.88 to 2.35"}, "to_the_nearest_other_copy_Å": "2.33 to 2.84", "copies_under_a_slab_atom": 2, "mean_bader_charge_e": -1.52, "work_function_eV": 5.74, "largest_move_of_a_slab_atom_Å": 1.46, "the_last_copy_is_bonded": "O to 1 Si and 2 Ti", "the_last_copy's_wavenumbers_cm-1": "304 414 678", "structure_Å": "O 8.88 1.03 0.81; O 9.43 7.87 0.67; O 0.92 1.17 1.34; O 6.89 8.44 1.27; O 5.92 10.45 -0.35; O 1.61 8.33 0.42; O 10.65 3.11 0.54; O 2.48 10.71 1.40; O 7.48 6.11 -0.15; O 7.67 6.01 2.17; O 4.24 8.63 0.51; O 8.10 3.73 0.70; O 0.49 5.49 0.80; O 2.84 3.10 0.56; O 5.45 1.31 0.55; O 3.13 5.96 0.67; O 5.51 4.46 0.88; O -0.17 10.06 1.72; O 10.07 5.42 -0.65; O 9.23 10.69 0.51"}}, {"copies": 23, "per_nm²": 16.9, "mean_of_all_copies_eV": {"rev-vdW-DF2": -3.71, "r²SCAN+rVV10": -3.87, "optB88-vdW": -3.81, "RPBE": -3.2}, "in_rev-vdW-DF2": {"copies_by_their_bonds": {"O to 1 Si and 1 Ti": 7, "O to 2 Si and 2 Ti": 5, "O to 2 Si": 5, "O to 2 Si and 1 Ti": 4, "O to 1 Si and 2 Ti": 2}, "bonds_to_the_slab_Å": {"O–Si": "1.58 to 1.91", "O–Ti": "1.82 to 2.43"}, "to_the_nearest_other_copy_Å": "2.33 to 2.79", "copies_under_a_slab_atom": 5, "mean_bader_charge_e": -1.51, "work_function_eV": 5.5, "largest_move_of_a_slab_atom_Å": 1.63, "the_last_copy_is_bonded": "O to 1 Si and 1 Ti", "the_last_copy's_wavenumbers_cm-1": "235 517 693", "structure_Å": "O 0.26 5.38 1.05; O 0.91 8.35 1.62; O 5.27 4.46 0.87; O 2.76 3.26 0.63; O -0.28 7.60 -1.00; O 6.72 8.28 1.41; O 7.32 6.07 -0.13; O 2.08 10.91 1.48; O 7.52 5.77 2.17; O 10.03 5.44 -0.59; O 5.91 10.30 -0.25; O -0.28 10.31 0.28; O 10.03 3.53 1.39; O 1.07 1.11 1.38; O 7.70 3.57 0.35; O 9.26 7.74 0.83; O 3.38 0.87 -0.69; O 5.58 1.13 0.57; O 10.52 1.26 0.12; O 9.01 10.54 0.55; O 8.19 1.19 0.46; O 4.11 8.66 0.59; O 2.89 6.26 1.00"}}], "denser_layers": "With 24 copies PET-MAD's relaxations left no such layer: one of the slab's atoms left its site (32 starts). DFT didn't try that count. So the last row is where the search ended, and a real layer may saturate before or after it.", "unevenness": "In rev-vdW-DF2 these counts lie above patches of a thinner and a denser layer: 8 (0.26 eV a cell), 10 (0.80 eV a cell), 13 (1.12 eV a cell), 15 (1.38 eV a cell), 18 (1.05 eV a cell). Either the copies gather into islands, or the denser layer rebuilds the face, or the cell or the search missed a lower arrangement.", "whether_the_methods_agree_on_further_copies": {"margin_eV": 0.05, "on_each_member's_sign": {"agree": 5, "disagree": 0}, "on_each_pair's_order": {"agree": 4, "disagree": 0, "too_close_to_tell": 6}}, "doubts": ["Some of these results are doubtful; see the notes after them."], "notes_on_the_results": {"doubts": ["With 13, 15, 18, 20, 23 in the cell, atoms of the slab move by up to 1.6 Å, which the listed structures don't show. So those energies include a lifting of atoms or a rebuilding of the face, which wasn't searched for itself. They can lie several eV a cell above the lowest, so no further copy's energy is listed between such a row and the next."]}, "run_times": ["a search for a fragment's layers with the learned potential PET-MAD (115 atoms): 3,916 s on 16 vCPUs (AMD EPYC).", "anneals by molecular dynamics, and relaxations with a learned potential, and not DFT, 10 runs (91 to 113 atoms): 86 to 129 s each on one shared H100.", "relaxations with a learned potential, and not DFT, 10 runs (91 to 113 atoms): 1 to 3 s each on one shared H100.", "rev-vdW-DF2 relaxation of a slab in our DFT code, 39 runs (90 to 113 atoms): 52 to 598 s each on 16 vCPUs (AMD EPYC, Intel Xeon).", "rev-vdW-DF2 single point on a slab in our DFT code, with a search for lower electronic states, 12 runs (90 to 113 atoms): 31 to 784 s each on 16 vCPUs (AMD EPYC, Intel Xeon).", "r²SCAN+rVV10 single point on a slab in our DFT code, with a search for lower electronic states, 11 runs (90 to 113 atoms): 119 to 372 s each on 16 vCPUs (AMD EPYC, Intel Xeon).", "optB88-vdW single point on a slab in our DFT code, with a search for lower electronic states, 11 runs (90 to 113 atoms): 33 to 162 s each on 16 vCPUs (AMD EPYC, Intel Xeon).", "RPBE single point on a slab in our DFT code, with a search for lower electronic states, 11 runs (90 to 113 atoms): 35 to 89 s each on 16 vCPUs (AMD EPYC, Intel Xeon).", "rev-vdW-DF2 force constants of an adsorbate by finite differences in our DFT code, 10 runs (91 to 113 atoms): 75 to 238 s each on 16 vCPUs (AMD EPYC, Intel Xeon)."]}